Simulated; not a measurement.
{"material": "amorphous La₁O₀.₉₁N₀.₃₉ on SiGe", "family": "amorphous insulators on silicon, germanium and other cubic channels", "design": {"channel": "SiGe", "host": "La", "guest": null, "share": 0.4, "nitrogen": 0.3}, "what": "band alignment of amorphous La₁O₀.₉₁N₀.₃₉ and SiGe(001), as the mean of 10 stacks", "method": "A stack is periodic, with two abrupt interfaces on SiGe(001), and has no native oxide, interlayer, hydrogen or fixed charge. The insulator has just enough extra anions to take the electrons of the faces' cut bonds. The channel is an unstrained, ordered cell of eight atoms, and not a random alloy. The insulator was melted and quenched between the faces by the learned potential PET-MAD, with every mass set to 25 u, under restraints that keep the channel whole, its back bonds free of anions, the anions apart and the film unpolarised. Then r²SCAN relaxed it for up to about eight steps at one k-point, with the channel's inner planes held, and lined up the two sides by the potentials at their atoms. The insulator's edges are medians over 6 cells of the glass alone, which PET-MAD quenched and r²SCAN relaxed. They are from PBE0 with 1/ε∞ of exact exchange, in one snapshot of PET-MAD's zero-point and 300 K vibrations. The channel's edges are HSE06's at r²SCAN's lattice, with the valence edge raised as spin–orbit coupling raises r²SCAN's. The code is our DFT code, but for the channel's lattice and spin–orbit shift and the glass's ε∞, which are VASP's. The optical permittivity is from r²SCAN in VASP.", "check_against_measurements": {"summary": "This method failed its check, against internal photoemission from one group on 12 channels and photoemission from seven groups on silicon. Between channels, a change in the insulator's conduction edge over the channel's valence edge was 0.68 eV off (root mean square), where 0.5 was allowed and predicting no change gives 0.70. A change of insulator was 0.69 eV off for electrons, against 0.64, and 0.87 for holes, against 0.92. Without silica, both were about twice as far off as predicting no change. Against internal photoemission, the conduction edges of insulators other than silica lay 0.5 eV too low on silicon, on average, and 0.5 eV too high on germanium. Barriers for holes were 0.7 eV too high on average, and Al₂O₃'s and HfO₂'s on silicon 0.9 to 2.3 eV too high. Nine of the alloy channels weren't compared, SiGe among them. The channel's gap, which the barrier for electrons subtracts, is unchecked, as are the density, the permittivity and the bonds.", "properties": {}}, "caveats": ["The potential feels no long-range field, and it sets where the ions near the interface end up, and so the interface's dipole. Melting eight pairs again in r²SCAN moved their mean barriers by up to 0.7 eV, and the standard errors leave that out.", "A stack has a gap if r²SCAN gives it over 0.3 eV at its one k-point. The others are averaged in, and the mean is unsound if they are the majority.", "By our own rule, a cell is partly crystallised if its cations' strongest Bragg peak is over half a perfect crystal's. Glassy ones have 0.15 to 0.4 of it, and some lie between.", "The hybrid's gaps of these glasses can miss those of real films by about 2 eV either way. Silica's is 9.9 eV against a measured 8.9 (Afanas'ev and Stesmans, 2000)."], "percent_of_stacks_with_a_gap": 40.0, "channel_gap_ev": 0.881, "values": {"electron_barrier_ev": null, "hole_barrier_ev": null, "insulator_gap_ev": 2.8, "density_g_cm3": 5.761, "optical_permittivity": 4.998}, "standard_errors_of_sampling": {"electron_barrier_ev": 0.138, "hole_barrier_ev": 0.098, "insulator_gap_ev": 0.118, "density_g_cm3": 0.041, "optical_permittivity": 0.052}, "standard_deviation_between_stacks_ev": 0.295, "with_the_glass_edges_from": {"r2scan": {"electron_barrier_ev": null, "hole_barrier_ev": null}, "hse06": {"electron_barrier_ev": null, "hole_barrier_ev": null}, "dielectric_dependent_pbe0_at_rest": {"electron_barrier_ev": null, "hole_barrier_ev": null}}, "partly_crystallised_but_counted_with_the_rest": {"stacks": "3 of 10", "cells_of_the_glass": "2 of 6"}, "definitions": "The barrier for holes is the channel's valence edge less the insulator's, and that for electrons is the insulator's conduction edge less the channel's. By our own rule, the glass's valence edge passes over one filled level for every 20 anions, which in oxides usually puts it 0.2 to 0.7 eV under the highest, and with nitrogen can put it further. Its conduction edge passes over up to as many empty levels that are spread over fewer than ten atoms.", "notes_on_the_results": {"why_null": "Most of this design's stacks have no gap, so charge can cross their interfaces and pin the line-up. The mean barriers are left null, as are those of each stack with no gap."}, "run_times": ["r²SCAN and HSE06 on the channel's crystal in our DFT code (8 atoms): 40 s on 16 vCPUs (AMD EPYC).", "melt, quench and vibrations of the glass with PET-MAD, 6 runs (92 atoms): 809 to 1,671 s each on 4 vCPUs (AMD EPYC, Intel Xeon).", "r²SCAN relaxation of the glass in our DFT code, 6 runs (92 atoms): 412 to 1,314 s each on 16 vCPUs (AMD EPYC).", "levels of the glass in our DFT code, once with HSE06 and twice with dielectric-dependent PBE0, 6 runs (92 atoms): 327 to 481 s each on 16 vCPUs (AMD EPYC).", "melt and quench of the insulator on the channel with PET-MAD, 10 runs (210 atoms): 487 to 1,163 s each on 16 vCPUs (AMD EPYC, Intel Xeon).", "r²SCAN relaxation of the stack in our DFT code, 10 runs (210 atoms): 398 to 913 s each on 16 vCPUs (AMD EPYC, Intel Xeon)."]}